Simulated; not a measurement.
{"formula": "CsNiCl3", "space_group": "P6_3/mmc", "property": "altermagnetism and spin splitting", "method": {"name": "r²SCAN+U+rVV10 (U = 2.4 eV on Ni)", "program": "dft", "known_error": "Its classing of a given order agreed with a second analysis for all 137 antiferromagnets in our tests, so it is as sure as the calculated order and structure."}, "notes": ["These values belong to the calculated collinear order, which may well not be the real one, and another order would have others.", "The remaining notes are on the crystal's structure and ground state.", "In our tests on five chlorides and bromides, the gap in r²SCAN with a U was up to 1.5 eV too narrow.", "r²SCAN+U+rVV10 can choose the wrong magnetic order, or give one to a crystal that really has none."], "caution": "Some of these results are doubtful; see the notes after them.", "values": {"is_altermagnet": false, "largest_spin_moment_within_a_sphere_μB": 1.67, "best_other_order_less_best_altermagnet_meV_per_magnetic_atom": -0.5}, "measured": ["Measured: ordered moment 1.05 μB (for Ni, extrapolated to 0 K).", "Measured: ordered moment 1.04 μB (for Ni, neutron scattering)."], "structure": {"cell": {"a": 7.114, "c": 5.914}, "sites": [["Cs", "2c", "1/3", "2/3", 0.25], ["Ni", "2a", 0, 0, 0], ["Cl", "6h", 0.845, 0.69, 0.25]], "relaxed_in": "r²SCAN+U+rVV10 (U = 2.4 eV on Ni)", "starting_structure": "a measured one from the Crystallography Open Database"}, "ground_state": {"method": "r²SCAN+U+rVV10", "program": "dft", "energy_above_hull_meV_per_atom": 0, "magnetic_order": "antiferromagnetic"}, "notes_on_the_results": {"notes": ["In the calculated order, spins are opposed in all of the Ni–Ni pairs at 2.96 Å. The real crystal's pattern can be another.", "It isn't an altermagnet, since a translation takes one spin's atoms to the other's, which makes the two spins' bands the same at every k-point. Of the orders that were searched, the best altermagnet lies within 0.5 meV per Ni of it, which is too close to rank. That compares the best order of each sort on the structure and k-points of the search's rougher runs, and so leaves out what each gains by relaxing. The two oppose about the same shares of the near pairs of spins, so a list of orders by those shares may show them as one."]}}